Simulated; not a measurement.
{"formula": "Y8PtAs3Se4", "space_group": "R-3m", "property": "orbital make-up of the electronic states", "method": {"name": "r²SCAN, with Löwdin's projections of the states", "program": "our DFT code", "known_error": "In our tests on 61 crystals, our DFT code and VASP agreed within 0.05 eV on a centre and 1 point on a share nine times in ten, but another choice of orbitals often changes a share by 10 to 60% of itself, and typically moves a centre by 0.1 eV, or by 0.3 for an early metal's d and 0.7 for a metal's p."}, "notes": ["Our DFT code projects the states on free atoms' orbitals, made orthogonal by Löwdin's method, and our own script averages over energy, so counts and shares are approximate.", "A shell's centre is the mean energy of the middle 80% of its filled states, over all its element's atoms, and its marks are the means around their 10% and 90% points. Its count includes its share of the bonds, so a formally empty shell has one too.", "Energies are from the Fermi level, and states are counted down to −12 eV, or −17 for Y 4d, As 4s, As 4p and Se 4p. A shell may have gaps between its marks, so its centre is a mean and needn't be a level. Weight in a distant band can pull a mark far out, and the centre too.", "Densities of states are of both spins, and are converged to about 5%, except beside narrow peaks and in dips. Those at the Fermi level are averaged over about 0.1 eV, so beside a steep edge they take in its tail.", "The rest of the states lies in shells that aren't named, such as most elements' outer s, or in no orbital, as between the atoms. Most metals' empty p shells aren't projected on, so their neighbours' counts and shares take in part of that weight.", "The d shell of Y is wide enough to take in part of the neighbours' states, so its weight in the filled states and at the Fermi level can be too high.", "These states are calculated without spin–orbit coupling, which would split Pt 5d and Se 4p."], "caution": "The crystal's structure or ground state is in some doubt; see the notes after the results.", "values": {"filled_shells": {"Y 4d": {"electrons_per_atom": 2.0, "centre_eV": null, "lower_mark_eV": null, "upper_mark_eV": -0.3}, "Pt 5d": {"electrons_per_atom": 9.0, "centre_eV": -3.68, "lower_mark_eV": -4.2, "upper_mark_eV": -2.9}, "As 4s": {"electrons_per_atom": 1.5, "centre_eV": -11.28, "lower_mark_eV": -11.5, "upper_mark_eV": -10.8}, "As 4p": {"electrons_per_atom": 4.0, "centre_eV": -3.12, "lower_mark_eV": -4.5, "upper_mark_eV": -2.4}, "Se 4p": {"electrons_per_atom": 4.7, "centre_eV": -4.65, "lower_mark_eV": -5.7, "upper_mark_eV": -3.3}}, "states_at_the_fermi_level_per_eV_per_atom": 0.51, "mean_states_per_eV_per_atom_in_ranges_from_the_fermi_level": {"−1.5 to 0 eV": 0.21, "−0.3 to 0 eV": 0.47, "0 to 0.3 eV": 0.48, "0 to 1.5 eV": 0.45}, "shares_at_the_fermi_level_percent": {"Y 4d": 80, "As 4p": 4, "Se 4p": 3, "Pt 5d": 2, "the rest": 11}, "states_at_the_fermi_level_per_eV_per_atom_of_its_element": {"Y 4d": 0.82, "Pt 5d": 0.14, "As 4s": 0.003, "As 4p": 0.1, "Se 4p": 0.071}}, "structure": {"cell": {"a": 8.18, "c": 20.275}, "sites": [["Y", "6c", 0, 0, 0.2544], ["Y", "18h", 0.1638, 0.8362, 0.079], ["Pt", "3a", 0, 0, 0], ["As", "9e", 0.5, 0, 0], ["Se", "3b", 0, 0, 0.5], ["Se", "9d", 0.5, 0, 0.5]], "relaxed_in": "r²SCAN", "starting_structure": "a calculated one from the Alexandria database"}, "ground_state": {"method": "r²SCAN", "program": "our DFT code", "energy_above_hull_meV_per_atom": 31, "magnetic_order": "ferromagnetic", "kind_of_order_is_decided_in_this_method": false}, "notes_on_the_results": {"notes": ["Part of Y 4d lies far down, among the s bands, which pull its lower mark down to −9.0 eV, and can pull its centre too, which comes out at −3.30 eV, so neither is given as a value.", "Within 1.5 eV of the Fermi level the density of states, per eV and atom and averaged over about 0.1 eV, is highest (0.61) at +1.45 eV. Unaveraged, it is under 0.002, as in a gap or a very light band, from about −1.88 to −0.93 eV.", "The remaining notes are on the crystal's structure and ground state.", "The magnetic order is undecided, since the lowest states are too close to rank with confidence. DFT often gives a metal weak moments that the real one lacks, so this one's may not be real."]}, "run_times": {"this_property": ["Our DFT code, r²SCAN single point with density of states, 2 runs (16 atoms, 10×10×10 k-mesh for the density of states, spin-polarised): 70 s (6×6×6 k-mesh) and 2.8 min (8×8×8 k-mesh) on 16 vCPUs."]}}